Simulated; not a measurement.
{"material": "R-3m Sb(0001) on P6₃/mmc Ti₃AlC₂(0001)", "family": "joints between two conductors", "design": {"substrate": "Ti3AlC2", "film": "Sb", "fit": 1}, "method": "One abrupt interface between two stoichiometric slabs in vacuum, at 0 K, with the film strained to the substrate. Indices are on the axes of each space group's standard setting. Each crystal was relaxed beforehand in r²SCAN+rVV10 in VASP. The learned potential PET-MAD ranked its faces and endings, and with D3 chose the arrangement, and but for magnetic metals and some other magnets set the film's thinning and inner displacements and each slab's far face, which DFT holds as they are. r²SCAN+rVV10 in our DFT code (PAW, 480 eV, dipole correction) relaxed up to 6 Å on each side of the interface, and the same atoms of each slab alone, for up to three pairs of endings. The values are those of the pair with the highest work of separation less the cost of its two cuts, which is the potential's less what the bare slabs gain in DFT.", "check_against_measurements": {"summary": "The works were compared with published values for 30 pairs. The 6 pairs of solid elements, whose values rest on estimated surface energies, were 0.27 J/m² off (root mean square), but the 24 of a metal on a carbide, nitride or boride, mostly measured as liquid drops and then raised by 28% (the median by which the solid metals' calculated surface energies exceed their liquids' measured surface tensions), were 1.3 J/m² too high on average, and their differences hardly beat predicting none (1.15 against 1.26 J/m²). The work functions of 41 faces, nearly all of elements, were 0.31 eV off, and 0.11 eV too low on average. Works between other compounds, and the distance, are unchecked. About a fifth of the library was added after this comparison: most of its magnets, ordered alloys and semimetals, every crystal of over 24 atoms, and those with Pr, Nd or a noble gas.", "properties": {"work of separation": {"bar": "missed, with an error in a change of 1.18 J/m², against a bar of 0.45 and 1.44 for predicting no change", "least_change_taken_as_resolved": "1.45 J/m²"}, "contact potential": {"bar": "missed, with an error in a change of 0.41 eV, against a bar of 0.30 and 0.82 for predicting no change", "least_change_taken_as_resolved": "0.45 eV"}}}, "warnings": ["Nothing tests how far the two crystals would react in time, or whether this interface could be grown. Other faces, endings or oxygen contents can give very different values."], "caution": "Some of these results are doubtful; see the notes after them.", "substrate": {"formula": "Ti3AlC2", "space_group": "P6_3/mmc", "lattice_lengths_A": [3.067, 3.067, 18.604], "face": "(0001)", "cells_in_the_ending": 1, "outer_planes_before_relaxing": "Ti, C at 1.1 Å, Ti at 2.4 Å", "on_the_relaxed_bare_face": "each element's outermost atom lies at a depth of 0.0 Å for Ti, 1.0 Å for C and 7.0 Å for Al", "bare_work_function_eV": 4.82}, "film": {"formula": "Sb", "space_group": "R-3m", "lattice_lengths_A": [4.33, 4.33, 11.337], "face": "(0001)", "cells_in_the_ending": 1, "outer_planes_before_relaxing": "Sb, Sb at 1.5 Å", "note": "The lattice lengths are the unstrained crystal's, and the bare levels the strained film's.", "bare_work_function_eV": 4.04}, "fit": "7 cells of Sb(0001) on 13 of Ti₃AlC₂(0001), with [5-4-10] along [7-5-20], in 105.9 Å² and 212 atoms; the film is strained by −3.5% and −3.5% in the plane and +4.8% along its normal", "values": {"work_of_separation_J_per_m2": 2.17, "shortest_distance_across_A": 2.65, "contact_potential_eV": -0.78}, "standard_errors": {}, "definitions": {"work_of_separation_J_per_m2": "The energy to part the interface into two relaxed slabs, with the film still strained.", "shortest_distance_across_A": "The shortest distance between an atom of the substrate and one of the film.", "contact_potential_eV": "The film's work function less the substrate's, on the bare faces that join."}, "search": ["the learned potential PET-MAD, with D3's dispersion, relaxed 32 placings of 2 pairs of endings, and has a work of separation of 2.52 J/m² for this one", "Ti₃AlC₂ ends, before relaxing and in one cell of its face, in Ti, C at 1.1 Å, Ti at 2.4 Å", "Sb ends, before relaxing and in one cell of its face, in Sb, Sb at 1.5 Å"], "other_endings": ["in the same DFT with Ti₃AlC₂ ending in Al, Ti at 2.3 Å, which ranks 1.28 J/m² behind: contact potential −0.34 eV and work of separation 0.90 J/m², with a bare work function of 4.38 eV for Ti₃AlC₂ and Sb–Al nearest across (its joined cell's furthest atom, of Sb, moved 0.37 Å)"], "bonding": "shortest distance across 2.65 Å (Sb–Ti, the film's atom first); contacts within 1.17 times their covalent radii and 0.7 Å of both atoms' shortest: Sb–Ti 14.2 per nm² at 2.65–3.45 Å", "structure": {"cell_A": [[-3.067, 10.624, 0.0], [-7.667, -7.968, 0.0], [0.0, 0.0, 46.08]], "symbols": "Al Ti C Ti C Ti Al Ti C Ti C Ti Al Ti C Ti C Ti Al Ti C Ti C Ti Al Ti C Ti C Ti Al Ti C Ti C Ti Al Ti C Ti C Ti Al Ti C Ti C Ti Al Ti C Ti C Ti Al Ti C Ti C Ti Al Ti C Ti C Ti Al Ti C Ti C Ti Al Ti C Ti C Ti Al Ti C Ti C Ti Al Ti C Ti C Ti Al Ti C Ti C Ti Al Ti C Ti C Ti Al Ti C Ti C Ti Al Ti C Ti C Ti Al Ti C Ti C Ti Al Ti C Ti C Ti Al Ti C Ti C Ti Al Ti C Ti C Ti Al Ti C Ti C Ti Al Ti C Ti C Ti Al Ti C Ti C Ti Sb Sb Sb Sb Sb Sb Sb Sb Sb Sb Sb Sb Sb Sb Sb Sb Sb Sb Sb Sb Sb Sb Sb Sb Sb Sb Sb Sb Sb Sb Sb Sb Sb Sb Sb Sb Sb Sb Sb Sb Sb Sb Sb Sb Sb Sb Sb Sb Sb Sb Sb Sb Sb Sb Sb Sb", "substrate_atoms": 156, "positions_from_the_learned_potential_A": [[-6.13, -5.31, 7.03], [-6.14, -3.54, 9.27], [-4.6, -4.43, 10.36], [-6.14, -5.31, 11.64], [-6.13, -3.54, 12.93], [-4.6, -4.43, 14.01], [-6.13, -5.31, 16.29], [-4.6, -4.43, 18.57], [-6.14, -3.55, 19.63], [-6.14, -5.33, 20.94], [-4.61, -4.44, 22.22], [-6.14, -3.53, 23.23], [-7.66, -2.66, 7.03], [-7.67, -0.89, 9.27], [-6.13, -1.77, 10.36], [-7.67, -2.66, 11.64], [-7.67, -0.89, 12.93], [-6.13, -1.77, 14.01], [-7.67, -2.66, 16.29], [-6.13, -1.77, 18.57], [-7.67, -0.88, 19.63], [-7.68, -2.65, 20.92], [-6.15, -1.76, 22.18], [-7.65, -0.89, 23.3], [-9.2, -0.0, 7.03], [-9.2, 1.77, 9.27], [-7.67, 0.88, 10.36], [-9.2, -0.0, 11.64], [-9.2, 1.77, 12.93], [-7.67, 0.89, 14.01], [-9.2, 0.0, 16.29], [-7.67, 0.89, 18.57], [-9.19, 1.77, 19.64], [-9.19, 0.01, 20.94], [-7.67, 0.89, 22.29], [-9.22, 1.77, 23.38], [-4.6, -2.66, 7.03], [-4.6, -0.89, 9.27], [-3.07, -1.77, 10.36], [-4.6, -2.66, 11.64], [-4.6, -0.89, 12.93], [-3.07, -1.77, 14.01], [-4.6, -2.66, 16.29], [-3.07, -1.77, 18.57], [-4.61, -0.88, 19.63], [-4.61, -2.66, 20.89], [-3.07, -1.77, 22.16], [-4.61, -0.89, 23.16], [-6.13, -0.0, 7.03], [-6.14, 1.77, 9.27], [-4.6, 0.88, 10.36], [-6.14, -0.0, 11.64], [-6.13, 1.77, 12.93], [-4.6, 0.89, 14.01], [-6.13, 0.0, 16.29], [-4.6, 0.89, 18.57], [-6.14, 1.78, 19.64], [-6.16, 0.03, 20.92], [-4.6, 0.9, 22.21], [-6.12, 1.76, 23.35], [-7.66, 2.65, 7.03], [-7.67, 4.43, 9.27], [-6.13, 3.54, 10.36], [-7.67, 2.66, 11.64], [-7.67, 4.43, 12.93], [-6.13, 3.54, 14.01], [-7.67, 2.66, 16.29], [-6.13, 3.54, 18.57], [-7.67, 4.42, 19.64], [-7.67, 2.66, 20.97], [-6.14, 3.54, 22.28], [-7.67, 4.45, 23.35], [-3.06, -0.0, 7.03], [-3.07, 1.77, 9.27], [-1.53, 0.88, 10.36], [-3.07, -0.0, 11.64], [-3.07, 1.77, 12.93], [-1.53, 0.89, 14.01], [-3.07, 0.0, 16.29], [-1.53, 0.89, 18.57], [-3.07, 1.78, 19.63], [-3.06, 0.02, 20.89], [-1.52, 0.89, 22.19], [-3.06, 1.77, 23.25], [-4.6, 2.65, 7.03], [-4.6, 4.43, 9.27], [-3.07, 3.54, 10.36], [-4.6, 2.66, 11.64], [-4.6, 4.43, 12.93], [-3.07, 3.54, 14.01], [-4.6, 2.66, 16.29], [-3.07, 3.54, 18.57], [-4.6, 4.42, 19.63], [-4.61, 2.67, 20.94], [-3.07, 3.54, 22.21], [-4.6, 4.44, 23.3], [-6.13, 5.31, 7.03], [-6.14, 7.08, 9.27], [-4.6, 6.2, 10.36], [-6.14, 5.31, 11.64], [-6.13, 7.08, 12.93], [-4.6, 6.2, 14.01], [-6.13, 5.31, 16.29], [-4.6, 6.2, 18.57], [-6.13, 7.07, 19.63], [-6.14, 5.28, 20.92], [-4.6, 6.18, 22.18], [-6.13, 7.08, 23.16], [-10.73, 2.65, 7.03], [-7.67, -6.2, 9.27], [-9.2, 3.54, 10.36], [-0.0, -0.0, 11.64], [-7.67, -6.2, 12.93], [-9.2, 3.54, 14.01], [0.0, 0.0, 16.29], [-9.2, 3.54, 18.57], [-7.66, -6.2, 19.63], [-10.71, 2.66, 20.93], [-9.2, 3.54, 22.29], [-7.68, -6.2, 23.31], [-1.53, 2.65, 7.03], [-1.53, 4.43, 9.27], [-7.67, -4.43, 10.36], [-1.54, 2.66, 11.64], [-1.53, 4.43, 12.93], [-7.67, -4.43, 14.01], [-1.53, 2.66, 16.29], [-7.67, -4.43, 18.57], [-1.53, 4.43, 19.63], [-1.53, 2.66, 20.93], [-7.67, -4.43, 22.21], [-1.54, 4.43, 23.3], [-3.06, 5.31, 7.03], [-3.07, 7.08, 9.27], [-9.2, -1.77, 10.36], [-3.07, 5.31, 11.64], [-3.07, 7.08, 12.93], [-9.2, -1.77, 14.01], [-3.07, 5.31, 16.29], [-9.2, -1.77, 18.57], [-3.06, 7.08, 19.63], [-3.06, 5.3, 20.93], [-9.2, -1.77, 22.22], [-3.08, 7.07, 23.25], [-4.6, 7.97, 7.03], [-1.53, -0.89, 9.27], [-3.07, 8.85, 10.36], [-4.6, 7.97, 11.64], [-1.53, -0.89, 12.93], [-3.07, 8.85, 14.01], [-4.6, 7.97, 16.29], [-3.07, 8.85, 18.57], [-1.53, -0.88, 19.63], [-4.58, 7.96, 20.9], [-3.05, 8.85, 22.23], [-1.54, -0.88, 23.18], [-3.64, 5.53, 39.05], [-3.42, 3.12, 37.47], [-1.45, 4.51, 35.03], [-1.23, 2.11, 33.46], [-3.42, 3.12, 31.09], [-1.45, 4.5, 29.54], [-3.59, 5.49, 27.42], [-3.44, 3.14, 25.63], [-5.39, 1.73, 39.05], [-5.17, -0.67, 37.47], [-3.2, 0.72, 35.03], [-2.98, -1.69, 33.46], [-5.17, -0.68, 31.09], [-3.2, 0.69, 29.45], [-5.38, 1.75, 27.37], [-5.39, -0.6, 25.68], [-1.23, 2.11, 39.05], [-1.01, -0.29, 37.47], [-6.71, -6.87, 35.03], [-9.55, 1.35, 33.46], [-1.01, -0.3, 31.09], [-6.73, -6.87, 29.48], [-1.21, 2.15, 27.4], [-0.86, -0.15, 25.67], [-7.14, -2.06, 39.05], [-6.92, -4.46, 37.47], [-4.95, -3.08, 35.03], [-7.8, 5.14, 33.46], [-6.92, -4.47, 31.09], [-4.94, -3.06, 29.44], [-7.18, -2.08, 27.39], [-6.92, -4.54, 25.65], [-2.98, -1.68, 39.05], [-5.83, 6.54, 37.47], [-3.86, 7.92, 35.03], [-3.64, 5.52, 33.46], [-5.83, 6.53, 31.09], [-3.9, 7.93, 29.44], [-2.98, -1.69, 27.27], [-5.75, 6.35, 25.7], [-9.55, 1.35, 39.05], [-9.33, -1.05, 37.47], [-7.36, 0.34, 35.03], [-7.14, -2.07, 33.46], [-9.33, -1.06, 31.09], [-7.35, 0.32, 29.47], [-9.53, 1.35, 27.34], [-9.34, -1.03, 25.64], [-7.8, 5.15, 39.05], [-7.58, 2.75, 37.47], [-5.61, 4.13, 35.03], [-5.39, 1.73, 33.46], [-7.58, 2.74, 31.09], [-5.61, 4.15, 29.48], [-7.8, 5.12, 27.35], [-7.58, 2.72, 25.67]], "relaxed_positions_A": [[-6.13, -5.31, 7.03], [-6.14, -3.54, 9.27], [-4.6, -4.43, 10.36], [-6.14, -5.31, 11.64], [-6.13, -3.54, 12.93], [-4.6, -4.43, 14.01], [-6.13, -5.31, 16.29], [-4.6, -4.43, 18.57], [-6.14, -3.54, 19.64], [-6.14, -5.32, 20.93], [-4.61, -4.43, 22.23], [-6.14, -3.52, 23.23], [-7.66, -2.66, 7.03], [-7.67, -0.89, 9.27], [-6.13, -1.77, 10.36], [-7.67, -2.66, 11.64], [-7.67, -0.89, 12.93], [-6.13, -1.77, 14.01], [-7.67, -2.66, 16.29], [-6.13, -1.77, 18.57], [-7.67, -0.88, 19.64], [-7.68, -2.65, 20.92], [-6.15, -1.76, 22.2], [-7.66, -0.89, 23.3], [-9.2, -0.0, 7.03], [-9.2, 1.77, 9.27], [-7.67, 0.88, 10.36], [-9.2, -0.0, 11.64], [-9.2, 1.77, 12.93], [-7.67, 0.89, 14.01], [-9.2, 0.0, 16.29], [-7.67, 0.89, 18.57], [-9.2, 1.77, 19.65], [-9.19, 0.01, 20.94], [-7.67, 0.89, 22.28], [-9.21, 1.77, 23.36], [-4.6, -2.66, 7.03], [-4.6, -0.89, 9.27], [-3.07, -1.77, 10.36], [-4.6, -2.66, 11.64], [-4.6, -0.89, 12.93], [-3.07, -1.77, 14.01], [-4.6, -2.66, 16.29], [-3.07, -1.77, 18.57], [-4.6, -0.88, 19.64], [-4.61, -2.66, 20.89], [-3.07, -1.77, 22.19], [-4.6, -0.88, 23.18], [-6.13, -0.0, 7.03], [-6.14, 1.77, 9.27], [-4.6, 0.88, 10.36], [-6.14, -0.0, 11.64], [-6.13, 1.77, 12.93], [-4.6, 0.89, 14.01], [-6.13, 0.0, 16.29], [-4.6, 0.89, 18.57], [-6.14, 1.78, 19.65], [-6.15, 0.02, 20.92], [-4.6, 0.9, 22.23], [-6.12, 1.77, 23.33], [-7.66, 2.65, 7.03], [-7.67, 4.43, 9.27], [-6.13, 3.54, 10.36], [-7.67, 2.66, 11.64], [-7.67, 4.43, 12.93], [-6.13, 3.54, 14.01], [-7.67, 2.66, 16.29], [-6.13, 3.54, 18.57], [-7.67, 4.42, 19.65], [-7.67, 2.66, 20.96], [-6.14, 3.54, 22.27], [-7.67, 4.44, 23.33], [-3.06, -0.0, 7.03], [-3.07, 1.77, 9.27], [-1.53, 0.88, 10.36], [-3.07, -0.0, 11.64], [-3.07, 1.77, 12.93], [-1.53, 0.89, 14.01], [-3.07, 0.0, 16.29], [-1.53, 0.89, 18.57], [-3.07, 1.78, 19.64], [-3.06, 0.01, 20.89], [-1.52, 0.89, 22.21], [-3.05, 1.77, 23.25], [-4.6, 2.65, 7.03], [-4.6, 4.43, 9.27], [-3.07, 3.54, 10.36], [-4.6, 2.66, 11.64], [-4.6, 4.43, 12.93], [-3.07, 3.54, 14.01], [-4.6, 2.66, 16.29], [-3.07, 3.54, 18.57], [-4.6, 4.43, 19.64], [-4.61, 2.66, 20.93], [-3.06, 3.55, 22.22], [-4.6, 4.43, 23.3], [-6.13, 5.31, 7.03], [-6.14, 7.08, 9.27], [-4.6, 6.2, 10.36], [-6.14, 5.31, 11.64], [-6.13, 7.08, 12.93], [-4.6, 6.2, 14.01], [-6.13, 5.31, 16.29], [-4.6, 6.2, 18.57], [-6.13, 7.08, 19.64], [-6.14, 5.29, 20.92], [-4.6, 6.18, 22.21], [-6.13, 7.08, 23.19], [-10.73, 2.65, 7.03], [-7.67, -6.2, 9.27], [-9.2, 3.54, 10.36], [-0.0, -0.0, 11.64], [-7.67, -6.2, 12.93], [-9.2, 3.54, 14.01], [0.0, 0.0, 16.29], [-9.2, 3.54, 18.57], [-7.67, -6.2, 19.64], [-10.71, 2.66, 20.93], [-9.2, 3.54, 22.28], [-7.68, -6.19, 23.31], [-1.53, 2.65, 7.03], [-1.53, 4.43, 9.27], [-7.67, -4.43, 10.36], [-1.54, 2.66, 11.64], [-1.53, 4.43, 12.93], [-7.67, -4.43, 14.01], [-1.53, 2.66, 16.29], [-7.67, -4.43, 18.57], [-1.53, 4.43, 19.64], [-1.53, 2.66, 20.93], [-7.68, -4.43, 22.23], [-1.53, 4.43, 23.31], [-3.06, 5.31, 7.03], [-3.07, 7.08, 9.27], [-9.2, -1.77, 10.36], [-3.07, 5.31, 11.64], [-3.07, 7.08, 12.93], [-9.2, -1.77, 14.01], [-3.07, 5.31, 16.29], [-9.2, -1.77, 18.57], [-3.06, 7.08, 19.64], [-3.06, 5.31, 20.93], [-9.2, -1.77, 22.23], [-3.08, 7.07, 23.26], [-4.6, 7.97, 7.03], [-1.53, -0.89, 9.27], [-3.07, 8.85, 10.36], [-4.6, 7.97, 11.64], [-1.53, -0.89, 12.93], [-3.07, 8.85, 14.01], [-4.6, 7.97, 16.29], [-3.07, 8.85, 18.57], [-1.53, -0.88, 19.64], [-4.59, 7.97, 20.9], [-3.05, 8.85, 22.24], [-1.54, -0.88, 23.2], [-3.63, 5.55, 39.18], [-3.41, 3.15, 37.6], [-1.44, 4.53, 35.16], [-1.22, 2.13, 33.59], [-3.41, 3.14, 31.22], [-1.43, 4.53, 29.66], [-3.62, 5.53, 27.42], [-3.39, 3.16, 25.64], [-5.38, 1.76, 39.18], [-5.16, -0.65, 37.6], [-3.19, 0.74, 35.16], [-2.97, -1.66, 33.59], [-5.16, -0.65, 31.22], [-3.2, 0.72, 29.56], [-5.37, 1.73, 27.38], [-5.21, -0.67, 25.75], [-1.22, 2.14, 39.18], [-1.0, -0.27, 37.6], [-6.7, -6.85, 35.16], [-9.54, 1.37, 33.59], [-1.0, -0.27, 31.22], [-6.7, -6.85, 29.59], [-1.18, 2.13, 27.39], [-0.92, -0.21, 25.7], [-7.13, -2.04, 39.18], [-6.91, -4.44, 37.6], [-4.94, -3.06, 35.16], [-7.79, 5.17, 33.59], [-6.91, -4.45, 31.22], [-4.92, -3.05, 29.51], [-7.15, -2.04, 27.41], [-6.88, -4.52, 25.66], [-2.97, -1.66, 39.18], [-5.82, 6.56, 37.6], [-3.85, 7.95, 35.16], [-3.63, 5.55, 33.59], [-5.82, 6.56, 31.22], [-3.86, 7.95, 29.54], [-2.96, -1.67, 27.5], [-5.77, 6.5, 25.75], [-9.54, 1.38, 39.18], [-9.32, -1.02, 37.6], [-7.35, 0.36, 35.16], [-7.13, -2.04, 33.59], [-9.32, -1.03, 31.22], [-7.33, 0.34, 29.56], [-9.53, 1.39, 27.38], [-9.31, -1.0, 25.65], [-7.79, 5.17, 39.18], [-7.57, 2.77, 37.6], [-5.6, 4.15, 35.16], [-5.38, 1.75, 33.59], [-7.57, 2.76, 31.22], [-5.59, 4.17, 29.58], [-7.76, 5.15, 27.41], [-7.55, 2.74, 25.63]], "largest_force_eV_per_A": 0.032}, "notes_on_the_results": {"warnings": ["Sb has few states at its Fermi level, which its faces, strain or doping can therefore move, and it's calculated without spin–orbit coupling."]}, "run_times": ["structure search with the learned potential PET-MAD and D3 (212 atoms): 259 s on 16 vCPUs (AMD EPYC).", "r²SCAN+rVV10 relaxation of a slab in our DFT code, 5 runs (56 to 212 atoms): 41 to 654 s each on 16 vCPUs (AMD EPYC, Intel Xeon).", "r²SCAN+rVV10 single point of a slab in our DFT code, 2 runs (212 atoms): 297 to 316 s each on 60 vCPUs (AMD EPYC, Intel Xeon).", "r²SCAN+rVV10 single point of a slab in our DFT code, 3 runs (56 to 156 atoms): 58 to 414 s each on 16 vCPUs (AMD EPYC, Intel Xeon)."]}